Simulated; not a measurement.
{"formula": "MnNiP2", "space_group": "Pmn2_1", "property": "orbital make-up of the electronic states", "method": {"name": "r²SCAN, with Löwdin's projections of the states", "program": "our DFT code", "known_error": "In our tests on 61 crystals, our DFT code and VASP agreed within 0.05 eV on a centre and 1 point on a share nine times in ten, but another choice of orbitals often changes a share by 10 to 60% of itself, and typically moves a centre by 0.1 eV, or by 0.3 for an early metal's d and 0.7 for a metal's p."}, "notes": ["Our DFT code projects the states on free atoms' orbitals, made orthogonal by Löwdin's method, and our own script averages over energy, so counts and shares are approximate.", "A shell's centre is the mean energy of the middle 80% of its filled states, over all its element's atoms, and its marks are the means around their 10% and 90% points. Its count includes its share of the bonds, so a formally empty shell has one too.", "Energies are from the Fermi level, and states are counted down to −12 eV, or −17 for P 3p. A shell may have gaps between its marks, so its centre is a mean and needn't be a level. Weight in a distant band can pull a mark far out, and the centre too.", "Densities of states are of both spins, and are converged to about 5%, except beside narrow peaks and in dips. Those at the Fermi level are averaged over about 0.1 eV, so beside a steep edge they take in its tail.", "The rest of the states lies in shells that aren't named, such as most elements' outer s, or in no orbital, as between the atoms. Most metals' empty p shells aren't projected on, so their neighbours' counts and shares take in part of that weight.", "The remaining notes are on the crystal's structure and ground state.", "r²SCAN can give a metal moments that are too large, or that the real one lacks, and can choose the wrong order."], "values": {"filled_shells": {"Mn 3d": {"electrons_per_atom": 5.9, "centre_eV": -2.68, "lower_mark_eV": -5.5, "upper_mark_eV": -0.7}, "Ni 3d": {"electrons_per_atom": 8.8, "centre_eV": -2.94, "lower_mark_eV": -5.0, "upper_mark_eV": -1.3}, "P 3p": {"electrons_per_atom": 3.7, "centre_eV": -4.93, "lower_mark_eV": -8.1, "upper_mark_eV": -1.8}}, "states_at_the_fermi_level_per_eV_per_atom": 0.47, "mean_states_per_eV_per_atom_in_ranges_from_the_fermi_level": {"−1.5 to 0 eV": 0.55, "−0.3 to 0 eV": 0.46, "0 to 0.3 eV": 0.47, "0 to 1.5 eV": 0.46}, "shares_at_the_fermi_level_percent": {"Mn 3d": 40, "P 3p": 25, "Ni 3d": 25, "the rest": 9}, "states_at_the_fermi_level_per_eV_per_atom_of_its_element": {"Mn 3d": 0.76, "Ni 3d": 0.47, "P 3p": 0.24}}, "structure": {"cell": {"a": 3.27, "b": 5.165, "c": 5.796}, "sites": [["Mn", "2a", 0, 0.2445, 0], ["Ni", "2a", 0, 0.7439, 0.0943], ["P", "2a", 0, 0.0519, 0.3728], ["P", "2a", 0, 0.5496, 0.7196]], "relaxed_in": "r²SCAN", "starting_structure": "a calculated one from the Open Quantum Materials Database"}, "ground_state": {"method": "r²SCAN", "program": "our DFT code", "energy_above_hull_meV_per_atom": 50, "magnetic_order": "antiferromagnetic"}, "notes_on_the_results": {"notes": ["Within 1.5 eV of the Fermi level the density of states, per eV and atom and averaged over about 0.1 eV, is highest (0.71) at the lower end of that range. Within 1.5 eV of the Fermi level it is lowest (0.29) at +1.05 eV."]}, "run_times": {"this_property": ["Our DFT code, r²SCAN single point with density of states (8 atoms, 462 k-points, 3,120-point k-mesh for the density of states, spin-polarised): 2.8 min on 16 vCPUs (Intel Xeon)."]}}